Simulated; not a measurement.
{"formula": "TlAuZrTe3", "space_group": "P2_1/m", "property": "orbital make-up of the electronic states", "method": {"name": "r²SCAN+rVV10, with Löwdin's projections of the states", "program": "our DFT code", "known_error": "In our tests on 61 crystals, our DFT code and VASP agreed within 0.05 eV on a centre and 1 point on a share nine times in ten, but another choice of orbitals often changes a share by 10 to 60% of itself, and typically moves a centre by 0.1 eV, or by 0.3 for an early metal's d and 0.7 for a metal's p."}, "notes": ["Our DFT code projects the states on free atoms' orbitals, made orthogonal by Löwdin's method, and our own script averages over energy, so counts and shares are approximate.", "A shell's centre is the mean energy of the middle 80% of its filled states, over all its element's atoms, and its marks are the means around their 10% and 90% points. Its count includes its share of the bonds, so a formally empty shell has one too.", "The shares of the highest filled and the lowest empty state are means over any states that are degenerate with them. Those within 0.3 eV can differ, since a flatter band nearby can outweigh that state.", "The rest of the states lies in shells that aren't named, such as most elements' outer s, or in no orbital, as between the atoms. Most metals' empty p shells aren't projected on, so their neighbours' counts and shares take in part of that weight.", "These states are calculated without spin–orbit coupling, which would split Au 5d, Te 5p and Tl 6p, and could mix or swap the make-up of the band edges.", "The remaining notes are on the crystal's structure and ground state.", "The ground state's two gaps alone don't show whether spin–orbit coupling has inverted the bands.", "Without spin–orbit coupling, a narrow gap in r²SCAN+rVV10 of a compound of Sb, Te, Hg or Tl can be too wide as well as too narrow.", "With spin–orbit coupling a gap in r²SCAN+rVV10 is usually too narrow, unless the bands are inverted, so it needn't be nearer the real one than the gap without."], "values": {"filled_shells": {"Tl 6s": {"electrons_per_atom": 1.9, "centre_eV": -5.4, "lower_mark_eV": -6.8, "upper_mark_eV": -1.9}, "Tl 6p": {"electrons_per_atom": 1.1, "centre_eV": null, "lower_mark_eV": null, "upper_mark_eV": -1.5}, "Au 5d": {"electrons_per_atom": 9.7, "centre_eV": -4.73, "lower_mark_eV": -5.8, "upper_mark_eV": -2.6}, "Zr 4d": {"electrons_per_atom": 2.9, "centre_eV": -2.94, "lower_mark_eV": null, "upper_mark_eV": -1.2}, "Te 5s": {"electrons_per_atom": 1.8, "centre_eV": -11.54, "lower_mark_eV": -12.3, "upper_mark_eV": -8.1}, "Te 5p": {"electrons_per_atom": 4.4, "centre_eV": -2.93, "lower_mark_eV": -5.6, "upper_mark_eV": -1.1}}, "shares_within_0.3_eV_of_the_valence_band_top_percent": {"Te 5p": 66, "Zr 4d": 14, "Au 5d": 11, "Tl 6s": 4, "Tl 6p": 2, "the rest": 2}, "shares_within_0.3_eV_of_the_conduction_band_bottom_percent": {"Zr 4d": 68, "Te 5p": 16, "Tl 6p": 5, "Au 5d": 2, "Te 5s": 1, "Tl 6s": 1, "the rest": 7}, "shares_of_the_highest_filled_state_percent": {"Te 5p": 69, "Zr 4d": 12, "Tl 6s": 8, "Au 5d": 7, "Tl 6p": 1, "the rest": 3}, "shares_of_the_lowest_empty_state_percent": {"Zr 4d": 71, "Te 5p": 14, "Tl 6p": 3, "Te 5s": 2, "Au 5d": 2, "Tl 6s": 1, "the rest": 7}}, "structure": {"cell": {"a": 8.579, "b": 4.137, "c": 10.601, "beta": 110.44}, "sites": [["Tl", "2e", 0.2305, 0.25, 0.2125], ["Au", "2e", 0.4183, 0.25, 0.8922], ["Zr", "2e", 0.7924, 0.25, 0.3233], ["Te", "2e", 0.4277, 0.25, 0.6387], ["Te", "2e", 0.7733, 0.25, 0.0508], ["Te", "2e", 0.945, 0.25, 0.6249]], "relaxed_in": "r²SCAN+rVV10", "starting_structure": "a calculated one from the Alexandria database"}, "ground_state": {"method": "r²SCAN+rVV10", "program": "our DFT code", "energy_above_hull_meV_per_atom": 0, "magnetic_order": "none"}, "notes_on_the_results": {"notes": ["Part of Tl 6p lies far down, among the s bands, which pull its lower mark down to −11.8 eV, and can pull its centre too, which comes out at −4.89 eV, so neither is given as a value.", "Part of Zr 4d lies far down, among the s bands, which pull its lower mark down to −7.8 eV, so that isn't given as a value.", "Energies are from the valence-band top, and states are counted down to −12 eV, or −17 for Tl 6s, Tl 6p, Zr 4d, Te 5s and Te 5p. A shell may have gaps between its marks, so its centre is a mean and needn't be a level. Weight in a distant band can pull a mark far out, and the centre too."]}, "run_times": {"this_property": ["Our DFT code, r²SCAN+rVV10 single point with density of states (12 atoms, 84 k-points, 588-point k-mesh for the density of states): 49 s on 16 vCPUs (Intel Xeon)."]}}